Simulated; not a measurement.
{"formula": "AgSn2", "space_group": "I4/mcm", "property": "orbital make-up of the electronic states", "method": {"name": "r²SCAN, with Löwdin's projections of the states", "program": "our DFT code", "known_error": "In our tests on 61 crystals, our DFT code and VASP agreed within 0.05 eV on a centre and 1 point on a share nine times in ten, but another choice of orbitals often changes a share by 10 to 60% of itself, and typically moves a centre by 0.1 eV, or by 0.3 for an early metal's d and 0.7 for a metal's p."}, "notes": ["Our DFT code projects the states on free atoms' orbitals, made orthogonal by Löwdin's method, and our own script averages over energy, so counts and shares are approximate.", "A shell's centre is the mean energy of the middle 80% of its filled states, over all its element's atoms, and its marks are the means around their 10% and 90% points. Its count includes its share of the bonds, so a formally empty shell has one too.", "Energies are from the Fermi level, and states are counted down to −12 eV, or −17 for Sn 5s and Sn 5p. A shell may have gaps between its marks, so its centre is a mean and needn't be a level. Weight in a distant band can pull a mark far out, and the centre too.", "Densities of states are of both spins, and are converged to about 5%, except beside narrow peaks and in dips. Those at the Fermi level are averaged over about 0.1 eV, so beside a steep edge they take in its tail.", "The rest of the states lies in shells that aren't named, such as most elements' outer s, or in no orbital, as between the atoms. Most metals' empty p shells aren't projected on, so their neighbours' counts and shares take in part of that weight.", "These states are calculated without spin–orbit coupling, which would split Sn 5p.", "The remaining notes are on the crystal's structure and ground state.", "r²SCAN puts grey tin, the reference for Sn, about 0.1 eV per atom too far below white tin, the metal (against the real difference in Mehl et al., arXiv:2010.07168). So a metal's formation energy can be about 0.1 eV too high for each Sn atom, as our fit to measured intermetallics also finds, with a wide scatter. That changes its energy above the hull only where elemental Sn is a competing phase."], "caution": "The crystal's structure or ground state is in some doubt; see the notes after the results.", "values": {"filled_shells": {"Ag 4d": {"electrons_per_atom": 9.8, "centre_eV": -5.38, "lower_mark_eV": -6.5, "upper_mark_eV": -4.3}, "Sn 5s": {"electrons_per_atom": 1.7, "centre_eV": -6.76, "lower_mark_eV": -9.7, "upper_mark_eV": -1.7}, "Sn 5p": {"electrons_per_atom": 2.5, "centre_eV": -3.25, "lower_mark_eV": -7.8, "upper_mark_eV": -0.6}}, "states_at_the_fermi_level_per_eV_per_atom": 0.39, "mean_states_per_eV_per_atom_in_ranges_from_the_fermi_level": {"−1.5 to 0 eV": 0.41, "−0.3 to 0 eV": 0.4, "0 to 0.3 eV": 0.4, "0 to 1.5 eV": 0.41}, "shares_at_the_fermi_level_percent": {"Sn 5p": 70, "Sn 5s": 16, "Ag 4d": 5, "the rest": 8}, "states_at_the_fermi_level_per_eV_per_atom_of_its_element": {"Ag 4d": 0.06, "Sn 5s": 0.096, "Sn 5p": 0.41}}, "structure": {"cell": {"a": 6.981, "c": 5.836}, "sites": [["Ag", "4a", 0, 0, 0.25], ["Sn", "8h", 0.1565, 0.6565, 0]], "relaxed_in": "r²SCAN", "starting_structure": "a calculated one from the Alexandria database"}, "ground_state": {"method": "r²SCAN", "program": "our DFT code", "energy_above_hull_meV_per_atom": 144, "magnetic_order": "none"}, "notes_on_the_results": {"notes": ["Within 1.5 eV of the Fermi level the density of states, per eV and atom and averaged over about 0.1 eV, is highest (0.46) at the lower end of that range. Within 1.5 eV of the Fermi level it is lowest (0.36) at −1.10 eV.", "The remaining notes are on the crystal's structure and ground state.", "The crystal's relaxation began in space group C2/m with 6 atoms in the primitive cell, and ended within 0.03 Å of the higher symmetry of space group I4/mcm.", "Another structure of this formula, one built by analogy with a form of AuSn₂, in space group Pbca, lies 6 meV per atom below the crystal."]}, "run_times": {"this_property": ["Our DFT code, r²SCAN single point with density of states (6 atoms, 448 k-points, 2,925-point k-mesh for the density of states): 28 s on 16 vCPUs (AMD EPYC)."]}}